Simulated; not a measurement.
{"formula": "TiNi4Cu", "space_group": "F-43m", "property": "plasma frequency and Fermi velocity", "method": {"name": "r²SCAN", "program": "The DFT code and BoltzTraP2 26.3.1", "known_error": "In our tests on 28 metals, its plasma frequencies missed the measured ones by 13% in the median and were mostly too high, most of all in the magnets Fe and FeSn, at 1.7 and 2.6 times the measured."}, "notes": ["BoltzTraP2 interpolated the bands from 104 irreducible k-points. The sums over the Fermi surface are at 300 K, without spin–orbit coupling. The plasma frequency is Drude's, unscreened. All electrons are taken to have one mean free path λ, which isn't calculated. Correlations that make electrons heavier are left out."], "structure": {"cell": {"a": 6.53}, "sites": [["Ti", "4a", 0, 0, 0], ["Ni", "16e", 0.6244, 0.6244, 0.6244], ["Cu", "4c", 0.25, 0.25, 0.25]], "relaxed_in": "r²SCAN", "starting_structure": "a calculated one from the Alexandria database"}, "values": {"plasma_frequency_eV": 3.87, "rms_fermi_velocity_1e5_m_per_s": 3.38, "resistivity_times_mean_free_path_1e-16_ohm_m2": 11.4}, "ground_state": {"method": "r²SCAN", "program": "dft", "energy_above_hull_meV_per_atom": 79, "magnetic_order": "none"}, "notes_on_the_results": {"notes": ["On their own k-mesh, these sums have 0.58 states per eV and atom at the Fermi level."]}, "run_times": {"this_property": ["r²SCAN single point with band energies, 3 runs (6 atoms, 9×9×9 k-mesh): from 11 s (bands at 104 k-points) to 46 s (bands at 320 k-points) on 4 vCPUs (Intel Xeon), summing to 73 s.", "BoltzTraP2, band interpolation and Boltzmann transport, 2 runs (6 atoms, 6 bands): 4 s (45 irreducible k-points) and 6 s (104 irreducible k-points) on 4 vCPUs (AMD EPYC).", "Together these used 5.5 vCPU-minutes."]}}